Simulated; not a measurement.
{"formula": "C5H10CuO6", "space_group": "P2_1", "property": "surface energy and band edges", "of": {"face": "(1 0 -1)", "termination": "O (out of HO), with half a plane of H at 0.15 Å, half a plane of H at 0.82 Å, C2H at 1.12 Å, O at 1.49 Å, half a plane of H at 1.72 Å, 2 C at 1.83 Å, half a plane of H at 2.26 Å, H (out of HO) at 2.44 Å and CuC at 3.24 Å beneath it as cut"}, "method": {"name": "r²SCAN+rVV10 on a slab", "program": "dft"}, "notes": ["The cut isn't flat, but goes round some atoms.", "The slab is bare and stoichiometric. A learned potential (PET-OMat) chose its cut and starting positions, from which r²SCAN+rVV10 relaxed it, with its middle held.", "The remaining notes are on the crystal's structure and ground state.", "r²SCAN binds monovalent Cu in oxides too weakly against divalent Cu and the metal, by about 0.1 eV for each Cu atom in our test against measurement. So it makes Cu₂O unstable against CuO and Cu, though the real one is stable.", "Without a U, the gap in r²SCAN+rVV10 of a compound with moments on an open d shell can be several times too narrow.", "r²SCAN+rVV10 can choose the wrong magnetic order, or give one to a crystal that really has none."], "caution": "Some of these results are doubtful; see the notes after them.", "structure": {"cell": {"a": 7.053, "b": 5.501, "c": 9.532, "beta": 102.99}, "sites": [["Cu", "2a", 0.2146, -0.0165, 0.3969], ["H", "2a", -0.0247, 0.6783, 0.9037], ["H", "2a", 0.0605, 0.6845, 0.1395], ["H", "2a", 0.2333, 0.162, 0.0828], ["H", "2a", 0.1947, 0.5189, 0.2498], ["H", "2a", 0.2255, 0.2055, 0.793], ["H", "2a", 0.2877, 0.22, 0.6239], ["H", "2a", 0.2642, 0.8301, 0.9391], ["H", "2a", 0.3661, 0.5638, 0.8824], ["H", "2a", 0.4745, 0.1983, 0.7818], ["H", "2a", 0.488, 0.3251, 0.0648], ["C", "2a", 0.1172, 0.7786, 0.6445], ["C", "2a", 0.3201, 0.8591, 0.7268], ["C", "2a", 0.3272, 0.1396, 0.7309], ["C", "2a", 0.3684, 0.7613, 0.8799], ["C", "2a", 0.4667, 0.7715, 0.6403], ["O", "2a", 0.0147, 0.6564, 0.7129], ["O", "2a", 0.0557, 0.8337, 0.5146], ["O", "2a", 0.1057, 0.2082, 0.028], ["O", "2a", 0.1657, 0.6875, 0.2263], ["O", "2a", 0.3825, 0.1619, 0.2916], ["O", "2a", 0.4387, 0.8138, 0.5077]], "relaxed_in": "r²SCAN+rVV10", "starting_structure": "a measured one from the Crystallography Open Database", "slab": {"atoms": 88, "thickness_A": 12.5, "surface_cell": {"a": 5.5, "b": 10.51, "gamma": 90.0}}}, "values": {"surface_energy_J_per_m2": null, "ionisation_energy_eV": null, "electron_affinity_eV": null}, "ground_state": {"method": "r²SCAN+rVV10", "program": "dft", "energy_above_hull_meV_per_atom": 119, "magnetic_order": "ferromagnetic", "kind_of_order_is_decided_in_this_method": false}, "notes_on_the_results": {"notes": ["More than 3.5 Å below the face, neighbouring atoms move 1.0 Å against each other as the slab relaxes, so it may no longer be a piece of this crystal. So its figures are unreliable, and none is given as a value.", "The cut breaks 3.5 Cu–O (1.96 Å) bonds per nm², besides 3.5 H···O (1.90 Å) hydrogen bonds, for the two new faces together.", "The remaining notes are on the crystal's structure and ground state.", "Its volume ends 5% smaller than in the measured structure from which it began. The calculation leaves out thermal and zero-point expansion.", "The magnetic order is undecided, since the lowest states are too close to rank with confidence."], "on_the_method": {"known_error": "None applies, since it gives no value."}}, "run_times": {"this_property": ["The learned potential PET-OMat, first guess at the structure, which DFT may not use (44 atoms): 39 s on 4 vCPUs (AMD EPYC).", "The learned potential PET-OMat, screening and relaxations of candidate slabs, 4 runs: from 6.2 min (at most 96 atoms, 1 face) to 21 min (at most 200 atoms, 8 faces) on 16 vCPUs (AMD EPYC), summing to 61 min.", "r²SCAN+rVV10 relaxation in a fixed cell, 9 runs (spin-polarised, cell with vacuum): from 75 s (88 atoms, 6 k-points, 9 steps) to 3.2 min (132 atoms, 6 k-points, 13 steps) on 16 vCPUs (Intel Xeon), summing to 19 min.", "r²SCAN+rVV10 single point, 15 runs (spin-polarised): from 18 s (44 atoms, 32 k-points) to 2.1 min (88 atoms, 12 k-points, cell with vacuum) on 16 vCPUs (Intel Xeon), summing to 16 min.", "r²SCAN+rVV10 single point with band energies, 5 runs (spin-polarised): from 17 s (44 atoms, 24 k-points, bands at 1 k-point) to 6.7 min (132 atoms, 12 k-points, bands at 18 k-points, cell with vacuum) on 16 vCPUs (Intel Xeon), summing to 17 min.", "HSE06 single point with band energies (44 atoms, 24 k-points, bands at 3 k-points, spin-polarised): 2.2 min on 16 vCPUs (Intel Xeon).", "HSE06 single point, 3 runs (88 atoms, 6 k-points, spin-polarised, cell with vacuum): 3.0 to 6.5 min each on 16 vCPUs (Intel Xeon), summing to 13 min.", "Together these used 34 vCPU-hours.", "These runs were for 5 cuts of its faces together."]}}